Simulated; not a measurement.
{"formula": "C10H10O2S2", "space_group": "P2_1", "property": "effective masses", "method": {"name": "r²SCAN+rVV10 without spin–orbit coupling or phonons, as the bare bands' conductivity masses, averaged over each edge's carriers at 300 K", "program": "The DFT code and BoltzTraP2 26.3.1"}, "notes": ["A carrier's mass is the harmonic mean over directions.", "The distance to the next band is the least at one k-point, among the states within 0.1 eV of the edge.", "Coordinates of k are in the reciprocal axes of the conventional cell.", "The remaining notes are on the crystal's structure and ground state.", "In a crystal of molecules, the gap in r²SCAN+rVV10 was typically 35 to 45% narrower than by G₀W₀ in our tests."], "structure": {"cell": {"a": 5.843, "b": 9.802, "c": 8.36, "beta": 97.78}, "sites": [["C", "2a", 0.0147, 0, 0.1832], ["C", "2a", 0.0228, 0.4398, 0.9697], ["C", "2a", 0.1296, 0.8432, 0.9852], ["C", "2a", 0.1082, 0.1364, 0.6898], ["C", "2a", 0.2064, 0.9668, 0.2923], ["C", "2a", 0.321, 0.8086, 0.0957], ["C", "2a", 0.3219, 0.2164, 0.7377], ["C", "2a", 0.3641, 0.87, 0.2498], ["C", "2a", 0.4292, 0.3151, 0.6587], ["C", "2a", 0.4583, 0.799, 0.6529], ["H", "2a", -0.0232, 0.1642, 0.7653], ["H", "2a", 0.037, 0.1547, 0.5652], ["H", "2a", 0.0964, 0.7958, 0.8673], ["H", "2a", 0.1083, 0.5732, 0.7815], ["H", "2a", 0.1399, 0.0274, 0.7079], ["H", "2a", 0.1731, 0.468, 0.054], ["H", "2a", 0.2338, 0.0154, 0.4095], ["H", "2a", 0.2839, 0.8252, 0.5979], ["H", "2a", 0.4818, 0.6888, 0.6567], ["H", "2a", 0.5038, 0.3442, 0.227], ["O", "2a", 0.1139, 0.3167, 0.4008], ["O", "2a", 0.3684, 0.518, 0.4584], ["S", "2a", 0.3395, 0.3714, 0.4611], ["S", "2a", 0.4696, 0.1875, 0.9289]], "relaxed_in": "r²SCAN+rVV10", "starting_structure": "a measured one from the Crystallography Open Database"}, "values": {"electron_mass_mₑ": 6.1, "electron_masses_by_direction_mₑ": {"along b": 4.1, "at 2° from the normal to the bc plane": 5.5, "at 2° from c": 16}, "electron_density_of_states_mass_mₑ": 6.7, "effective_density_of_conduction_states_at_300_K_per_cm3": 4.3e+20, "conduction_bottom_at": "near k = (0.15, 0, −0.3)", "distance_to_the_next_conduction_band_eV": 0.01, "hole_mass_mₑ": 3.3, "hole_masses_by_direction_mₑ": {"at 2° from a": 1.4, "along b": 8.8, "at 2° from the normal to the ab plane": 16}, "hole_density_of_states_mass_mₑ": 4.2, "effective_density_of_valence_states_at_300_K_per_cm3": 2.2e+20, "valence_top_at": "zone-boundary point k = (0.5, 0, −0.5)", "distance_to_the_next_valence_band_eV": 0.0}, "ground_state": {"method": "r²SCAN+rVV10", "program": "dft", "energy_above_hull_meV_per_atom": 179, "magnetic_order": "none"}, "notes_on_the_results": {"notes": ["The remaining notes are on the crystal's structure and ground state.", "Its volume ends 8% smaller and its cell's b ends 6% shorter than in the measured structure from which it began. The calculation leaves out thermal and zero-point expansion."], "on_the_method": {"known_error": "We have no test on crystals of molecules or on bands as narrow as its electrons' and holes', whose masses depend strongly on the functional, and whose real carriers often hop as small polarons."}}, "run_times": {"this_property": ["r²SCAN+rVV10 single point with band energies, 6 runs (48 atoms, 24 k-points): from 20 s (bands at 1 k-point) to 2.0 min (bands at 320 k-points) on 16 vCPUs (Intel Xeon), summing to 6.7 min.", "BoltzTraP2, band interpolation and Boltzmann transport (48 atoms, 6 bands, 530 irreducible k-points): 6 s on 4 vCPUs (AMD EPYC).", "Together these used 1.8 vCPU-hours."]}}